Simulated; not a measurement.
{"material": "amorphous Ta₀.₆Ti₀.₄O₂.₃ on Si", "family": "amorphous insulators on silicon, germanium and other cubic channels", "design": {"channel": "Si", "host": "Ta", "guest": "Ti", "share": 0.4, "nitrogen": 0}, "what": "one periodic stack of amorphous Ta₀.₆Ti₀.₄O₂.₃ and Si(001), with two interfaces", "formula": "Ta20Ti13O92Si88", "method": "A stack is periodic, with two abrupt interfaces on Si(001), and has no native oxide, interlayer, hydrogen or fixed charge. The insulator has just enough extra anions to take the electrons of the faces' cut bonds. The insulator was melted and quenched between the faces by the learned potential PET-MAD, with every mass set to 25 u, under restraints that keep the channel whole, its back bonds free of anions, the anions apart and the film unpolarised. Then r²SCAN relaxed it for up to about eight steps at one k-point, with the channel's inner planes held, and lined up the two sides by the potentials at their atoms. The insulator's edges are medians over 6 cells of the glass alone, which PET-MAD quenched and r²SCAN relaxed. They are from PBE0 with 1/ε∞ of exact exchange, in one snapshot of PET-MAD's zero-point and 300 K vibrations. The channel's edges are HSE06's at r²SCAN's lattice, with the valence edge raised as spin–orbit coupling raises r²SCAN's. The code is our DFT code, but for the channel's lattice and spin–orbit shift and the glass's ε∞, which are VASP's.", "check_against_measurements": {"summary": "This method failed its check, against internal photoemission from one group on 12 channels and photoemission from seven groups on silicon. Between channels, a change in the insulator's conduction edge over the channel's valence edge was 0.68 eV off (root mean square), where 0.5 was allowed and predicting no change gives 0.70. A change of insulator was 0.69 eV off for electrons, against 0.64, and 0.87 for holes, against 0.92. Without silica, both were about twice as far off as predicting no change. Against internal photoemission, the conduction edges of insulators other than silica lay 0.5 eV too low on silicon, on average, and 0.5 eV too high on germanium. Barriers for holes were 0.7 eV too high on average, and Al₂O₃'s and HfO₂'s on silicon 0.9 to 2.3 eV too high. Nine of the alloy channels weren't compared, SiGe among them. The channel's gap, which the barrier for electrons subtracts, is unchecked, as are the density, the permittivity and the bonds.", "properties": {}}, "caveats": ["The potential feels no long-range field, and it sets where the ions near the interface end up, and so the interface's dipole. Melting eight pairs again in r²SCAN moved their mean barriers by up to 0.7 eV, and the standard errors leave that out.", "A stack has a gap if r²SCAN gives it over 0.3 eV at its one k-point. The others are averaged in, and the mean is unsound if they are the majority.", "By our own rule, a cell is partly crystallised if its cations' strongest Bragg peak is over half a perfect crystal's. Glassy ones have 0.15 to 0.4 of it, and some lie between.", "The hybrid's gaps of these glasses can miss those of real films by about 2 eV either way. Silica's is 9.9 eV against a measured 8.9 (Afanas'ev and Stesmans, 2000)."], "against_photoemission": "This very pair wasn't compared. In the check's Ta₂O₅ on Si, the barrier for holes is 0.53 eV above one group's measured value. This design may miss by another amount.", "this_stack": {"electron_barrier_ev": 0.526, "hole_barrier_ev": 3.659, "r2scan_gap_at_one_k_point_ev": 0.474}, "mean_of_all_stacks": {"electron_barrier_ev": 0.389, "hole_barrier_ev": 3.796, "percent_with_a_gap": 50.0}, "partly_crystallised": false, "strongest_bragg_peak_of_the_cations": 0.4, "mean_atom_of_the_channel_faces": {"bonds_to_insulator_anions": 2.0, "bonds_to_insulator_cations": 0.0, "bonds_along_the_face": 0.0, "share_with_under_four_bonds": 0.0}, "largest_force_left_ev_angstrom": 0.104, "quench_ps": 13.8, "structure_from_learned_potential": {"lattice_angstrom": [[10.88, 0.0, 0.0], [0.0, 10.88, 0.0], [0.0, 0.0, 31.867]], "sites_fractional": [["Si", 0.0039, 0.0263, 0.4304], ["Si", 0.2208, 0.2279, 0.4313], ["Si", 0.9973, 0.4876, 0.433], ["Si", 0.2984, 0.7976, 0.4288], ["Si", 0.5023, 0.9998, 0.4167], ["Si", 0.7068, 0.2029, 0.4332], ["Si", 0.5254, 0.5356, 0.4255], ["Si", 0.7393, 0.7285, 0.4192], ["Si", 0.1261, 0.3759, 0.3871], ["Si", 0.3662, 0.1314, 0.3841], ["Si", 0.1247, 0.8802, 0.39], ["Si", 0.378, 0.6375, 0.3848], ["Si", 0.6213, 0.3683, 0.3899], ["Si", 0.8665, 0.1292, 0.3861], ["Si", 0.631, 0.8722, 0.3785], ["Si", 0.8818, 0.6108, 0.3837], ["Si", 0.9979, 0.253, 0.3432], ["Si", 0.2448, 0.9996, 0.3424], ["Si", 0.004, 0.7495, 0.3441], ["Si", 0.2513, 0.5026, 0.3439], ["Si", 0.4973, 0.2535, 0.3428], ["Si", 0.7553, 0.0031, 0.3401], ["Si", 0.5006, 0.7502, 0.3389], ["Si", 0.7479, 0.4909, 0.3431], ["Si", 0.125, 0.125, 0.2987], ["Si", 0.375, 0.375, 0.2987], ["Si", 0.125, 0.625, 0.2987], ["Si", 0.375, 0.875, 0.2987], ["Si", 0.625, 0.125, 0.2987], ["Si", 0.875, 0.375, 0.2987], ["Si", 0.625, 0.625, 0.2987], ["Si", 0.875, 0.875, 0.2987], ["Si", 0.0, 0.0, 0.2561], ["Si", 0.25, 0.25, 0.2561], ["Si", 0.0, 0.5, 0.2561], ["Si", 0.25, 0.75, 0.2561], ["Si", 0.5, 0.0, 0.2561], ["Si", 0.75, 0.25, 0.2561], ["Si", 0.5, 0.5, 0.2561], ["Si", 0.75, 0.75, 0.2561], ["Si", 0.125, 0.375, 0.2134], ["Si", 0.375, 0.125, 0.2134], ["Si", 0.125, 0.875, 0.2134], ["Si", 0.375, 0.625, 0.2134], ["Si", 0.625, 0.375, 0.2134], ["Si", 0.875, 0.125, 0.2134], ["Si", 0.625, 0.875, 0.2134], ["Si", 0.875, 0.625, 0.2134], ["Si", 0.0, 0.25, 0.1707], ["Si", 0.25, 0.0, 0.1707], ["Si", 0.0, 0.75, 0.1707], ["Si", 0.25, 0.5, 0.1707], ["Si", 0.5, 0.25, 0.1707], ["Si", 0.75, 0.0, 0.1707], ["Si", 0.5, 0.75, 0.1707], ["Si", 0.75, 0.5, 0.1707], ["Si", 0.125, 0.125, 0.128], ["Si", 0.375, 0.375, 0.128], ["Si", 0.125, 0.625, 0.128], ["Si", 0.375, 0.875, 0.128], ["Si", 0.625, 0.125, 0.128], ["Si", 0.875, 0.375, 0.128], ["Si", 0.625, 0.625, 0.128], ["Si", 0.875, 0.875, 0.128], ["Si", 0.9956, 0.0005, 0.086], ["Si", 0.2544, 0.2504, 0.0853], ["Si", 0.0005, 0.4996, 0.0834], ["Si", 0.259, 0.7456, 0.0851], ["Si", 0.4994, 0.9979, 0.0845], ["Si", 0.7545, 0.2495, 0.085], ["Si", 0.5008, 0.5, 0.0837], ["Si", 0.7538, 0.7496, 0.083], ["Si", 0.1336, 0.3759, 0.0422], ["Si", 0.3825, 0.131, 0.0415], ["Si", 0.1282, 0.8752, 0.0476], ["Si", 0.3847, 0.6278, 0.0379], ["Si", 0.6323, 0.3759, 0.0425], ["Si", 0.8773, 0.1255, 0.0407], ["Si", 0.6248, 0.8746, 0.041], ["Si", 0.8811, 0.6266, 0.0374], ["Si", 0.0344, 0.2255, 0.0011], ["Si", 0.2343, 0.0155, 0.0058], ["Si", 0.0359, 0.7397, 0.9994], ["Si", 0.2345, 0.5222, 0.9978], ["Si", 0.5223, 0.2433, 0.9977], ["Si", 0.7209, 0.0268, 0.0003], ["Si", 0.5388, 0.7278, 0.9927], ["Si", 0.7396, 0.51, 0.9963], ["O", 0.8358, 0.1927, 0.5596], ["O", 0.7667, 0.9594, 0.9577], ["O", 0.2029, 0.0614, 0.6636], ["O", 0.248, 0.8874, 0.5946], ["O", 0.0783, 0.6878, 0.7761], ["O", 0.9248, 0.9999, 0.877], ["Ti", 0.3255, 0.7281, 0.5931], ["Ta", 0.341, 0.718, 0.6889], ["O", 0.7312, 0.7815, 0.6775], ["O", 0.5498, 0.638, 0.7817], ["O", 0.7584, 0.3374, 0.8677], ["O", 0.6001, 0.0948, 0.4408], ["O", 0.0743, 0.5747, 0.4663], ["O", 0.0143, 0.9773, 0.7262], ["Ti", 0.3332, 0.1981, 0.7921], ["O", 0.2845, 0.4734, 0.9538], ["Ti", 0.9965, 0.4667, 0.5975], ["Ti", 0.7814, 0.6184, 0.5528], ["O", 0.8989, 0.4496, 0.5451], ["O", 0.0064, 0.3415, 0.637], ["O", 0.4469, 0.6551, 0.5573], ["O", 0.3139, 0.3384, 0.7634], ["O", 0.8751, 0.9794, 0.6538], ["Ta", 0.6056, 0.2793, 0.8417], ["O", 0.0393, 0.3798, 0.802], ["O", 0.1174, 0.2389, 0.721], ["O", 0.9236, 0.3882, 0.4609], ["Ti", 0.5724, 0.7062, 0.8939], ["Ta", 0.6863, 0.0315, 0.7929], ["O", 0.9641, 0.1469, 0.7994], ["O", 0.9841, 0.2956, 0.9606], ["O", 0.2891, 0.6337, 0.6348], ["O", 0.4957, 0.1753, 0.8036], ["Ti", 0.1513, 0.0802, 0.7196], ["O", 0.9406, 0.6855, 0.532], ["O", 0.2791, 0.0778, 0.7562], ["Ti", 0.6319, 0.8192, 0.6313], ["O", 0.2816, 0.3679, 0.6695], ["O", 0.7526, 0.2388, 0.4802], ["Ta", 0.8698, 0.3342, 0.9151], ["O", 0.4701, 0.3207, 0.9592], ["O", 0.1167, 0.1229, 0.4411], ["O", 0.4067, 0.9006, 0.4404], ["O", 0.9906, 0.4523, 0.8888], ["O", 0.1328, 0.1156, 0.9877], ["O", 0.9906, 0.6159, 0.6245], ["O", 0.0614, 0.5008, 0.7114], ["O", 0.6728, 0.9628, 0.6122], ["Ta", 0.8865, 0.3032, 0.7772], ["O", 0.7157, 0.8421, 0.887], ["O", 0.4914, 0.7716, 0.8519], ["O", 0.2585, 0.7391, 0.4739], ["O", 0.261, 0.4178, 0.873], ["O", 0.1397, 0.4237, 0.5662], ["O", 0.1956, 0.7971, 0.6963], ["Ta", 0.1189, 0.6952, 0.5075], ["O", 0.482, 0.2987, 0.8799], ["O", 0.4936, 0.5531, 0.9032], ["Ti", 0.1315, 0.7761, 0.8244], ["O", 0.8065, 0.4488, 0.7846], ["O", 0.4661, 0.5065, 0.4725], ["O", 0.2103, 0.7713, 0.8808], ["Ti", 0.6875, 0.5625, 0.8052], ["O", 0.5844, 0.4212, 0.8124], ["O", 0.7814, 0.2057, 0.6391], ["O", 0.7484, 0.9964, 0.7355], ["Ta", 0.8687, 0.9099, 0.7044], ["O", 0.7342, 0.2097, 0.7896], ["O", 0.8782, 0.2848, 0.719], ["O", 0.7917, 0.5053, 0.6917], ["O", 0.9791, 0.7462, 0.8506], ["O", 0.6416, 0.6188, 0.9845], ["O", 0.6536, 0.4982, 0.5403], ["O", 0.1519, 0.0204, 0.8957], ["O", 0.1333, 0.6308, 0.9872], ["O", 0.2055, 0.6648, 0.5555], ["O", 0.5145, 0.7752, 0.9451], ["O", 0.0631, 0.8571, 0.5066], ["O", 0.798, 0.1738, 0.9234], ["Ta", 0.0561, 0.0817, 0.8437], ["O", 0.4625, 0.7854, 0.6379], ["Ta", 0.4867, 0.5104, 0.5306], ["O", 0.819, 0.7921, 0.4558], ["O", 0.0116, 0.2298, 0.8798], ["Ta", 0.851, 0.3408, 0.6625], ["Ta", 0.8807, 0.8543, 0.5083], ["O", 0.3812, 0.3828, 0.5455], ["Ti", 0.8181, 0.7653, 0.8406], ["O", 0.1097, 0.9377, 0.8153], ["Ta", 0.2102, 0.3961, 0.7171], ["Ta", 0.7709, 0.0125, 0.8996], ["Ti", 0.4007, 0.4206, 0.914], ["Ta", 0.8382, 0.633, 0.6573], ["O", 0.8369, 0.9498, 0.5538], ["O", 0.9426, 0.7338, 0.6978], ["O", 0.7843, 0.4436, 0.9528], ["O", 0.2632, 0.2826, 0.4776], ["Ti", 0.8287, 0.0618, 0.5989], ["O", 0.2755, 0.5848, 0.7201], ["O", 0.5442, 0.9356, 0.7887], ["O", 0.2492, 0.162, 0.571], ["O", 0.791, 0.6935, 0.7906], ["O", 0.4453, 0.791, 0.7276], ["O", 0.0529, 0.2458, 0.5188], ["O", 0.0161, 0.0519, 0.5968], ["Ta", 0.2165, 0.2983, 0.5362], ["Ta", 0.1671, 0.8767, 0.923], ["O", 0.7342, 0.6872, 0.6071], ["O", 0.6673, 0.0878, 0.8559], ["Ta", 0.1783, 0.0393, 0.607], ["O", 0.1993, 0.1964, 0.8325], ["O", 0.7057, 0.6266, 0.8594], ["Ti", 0.0948, 0.6614, 0.723], ["O", 0.0288, 0.8194, 0.9546], ["O", 0.9204, 0.9987, 0.472], ["O", 0.2785, 0.9255, 0.9658], ["O", 0.8216, 0.47, 0.6182], ["O", 0.6172, 0.1296, 0.9862], ["Ta", 0.8877, 0.2976, 0.5151], ["O", 0.7245, 0.7434, 0.5266], ["Ta", 0.4597, 0.7797, 0.7909], ["O", 0.2935, 0.7642, 0.7996], ["O", 0.635, 0.6329, 0.4376], ["O", 0.7985, 0.9237, 0.8128], ["Ta", 0.1059, 0.3651, 0.8567]]}, "structure_after_r2scan": {"lattice_angstrom": [[10.88, 0.0, 0.0], [0.0, 10.88, 0.0], [0.0, 0.0, 31.867]], "sites_fractional": [["Si", 0.003, 0.0289, 0.4294], ["Si", 0.2193, 0.2276, 0.4297], ["Si", 0.9924, 0.4852, 0.4309], ["Si", 0.2964, 0.7986, 0.4284], ["Si", 0.4987, 0.9993, 0.417], ["Si", 0.7011, 0.2026, 0.4327], ["Si", 0.5233, 0.5375, 0.4243], ["Si", 0.7346, 0.7287, 0.4182], ["Si", 0.1247, 0.3757, 0.3865], ["Si", 0.3647, 0.1309, 0.3838], ["Si", 0.1227, 0.8805, 0.3904], ["Si", 0.3759, 0.639, 0.3843], ["Si", 0.6179, 0.3681, 0.39], ["Si", 0.8625, 0.1298, 0.3863], ["Si", 0.6276, 0.8733, 0.3787], ["Si", 0.8781, 0.6117, 0.3834], ["Si", 0.9961, 0.2518, 0.3428], ["Si", 0.2439, 0.9987, 0.3422], ["Si", 0.0035, 0.7491, 0.344], ["Si", 0.2507, 0.5023, 0.3432], ["Si", 0.4964, 0.2524, 0.3423], ["Si", 0.7538, 0.002, 0.34], ["Si", 0.5001, 0.7503, 0.3385], ["Si", 0.746, 0.4898, 0.3427], ["Si", 0.125, 0.125, 0.2987], ["Si", 0.375, 0.375, 0.2987], ["Si", 0.125, 0.625, 0.2987], ["Si", 0.375, 0.875, 0.2987], ["Si", 0.625, 0.125, 0.2987], ["Si", 0.875, 0.375, 0.2987], ["Si", 0.625, 0.625, 0.2987], ["Si", 0.875, 0.875, 0.2987], ["Si", 0.0, 0.0, 0.2561], ["Si", 0.25, 0.25, 0.2561], ["Si", 0.0, 0.5, 0.2561], ["Si", 0.25, 0.75, 0.2561], ["Si", 0.5, 0.0, 0.2561], ["Si", 0.75, 0.25, 0.2561], ["Si", 0.5, 0.5, 0.2561], ["Si", 0.75, 0.75, 0.2561], ["Si", 0.125, 0.375, 0.2134], ["Si", 0.375, 0.125, 0.2134], ["Si", 0.125, 0.875, 0.2134], ["Si", 0.375, 0.625, 0.2134], ["Si", 0.625, 0.375, 0.2134], ["Si", 0.875, 0.125, 0.2134], ["Si", 0.625, 0.875, 0.2134], ["Si", 0.875, 0.625, 0.2134], ["Si", 0.0, 0.25, 0.1707], ["Si", 0.25, 0.0, 0.1707], ["Si", 0.0, 0.75, 0.1707], ["Si", 0.25, 0.5, 0.1707], ["Si", 0.5, 0.25, 0.1707], ["Si", 0.75, 0.0, 0.1707], ["Si", 0.5, 0.75, 0.1707], ["Si", 0.75, 0.5, 0.1707], ["Si", 0.125, 0.125, 0.128], ["Si", 0.375, 0.375, 0.128], ["Si", 0.125, 0.625, 0.128], ["Si", 0.375, 0.875, 0.128], ["Si", 0.625, 0.125, 0.128], ["Si", 0.875, 0.375, 0.128], ["Si", 0.625, 0.625, 0.128], ["Si", 0.875, 0.875, 0.128], ["Si", 0.9948, 0.0006, 0.0863], ["Si", 0.2532, 0.2503, 0.0854], ["Si", 0.0004, 0.4991, 0.0836], ["Si", 0.2585, 0.7458, 0.0854], ["Si", 0.4991, 0.9968, 0.0849], ["Si", 0.7543, 0.2491, 0.0852], ["Si", 0.5007, 0.5, 0.0842], ["Si", 0.7537, 0.7482, 0.0832], ["Si", 0.1314, 0.3749, 0.0421], ["Si", 0.3796, 0.1277, 0.0422], ["Si", 0.1259, 0.8739, 0.0484], ["Si", 0.3837, 0.6268, 0.0383], ["Si", 0.6302, 0.3743, 0.0432], ["Si", 0.875, 0.1235, 0.0406], ["Si", 0.6232, 0.8719, 0.0413], ["Si", 0.879, 0.6238, 0.0374], ["Si", 0.0322, 0.2228, 0.0021], ["Si", 0.2316, 0.0128, 0.0066], ["Si", 0.0338, 0.7383, 0.0009], ["Si", 0.2332, 0.5222, 0.9991], ["Si", 0.519, 0.2407, 0.0001], ["Si", 0.7169, 0.0253, 0.0013], ["Si", 0.5379, 0.7237, 0.9939], ["Si", 0.737, 0.5055, 0.9968], ["O", 0.8355, 0.1907, 0.5589], ["O", 0.7573, 0.9531, 0.9585], ["O", 0.2104, 0.0642, 0.6605], ["O", 0.2478, 0.8857, 0.5922], ["O", 0.0819, 0.6829, 0.774], ["O", 0.9241, 0.9859, 0.8785], ["Ti", 0.3147, 0.7234, 0.5898], ["Ta", 0.3466, 0.7151, 0.6878], ["O", 0.7344, 0.7798, 0.6755], ["O", 0.5419, 0.6232, 0.7844], ["O", 0.7537, 0.3226, 0.8681], ["O", 0.5962, 0.0934, 0.4418], ["O", 0.069, 0.5692, 0.4656], ["O", 0.0192, 0.9755, 0.7241], ["Ti", 0.3237, 0.1915, 0.7906], ["O", 0.2813, 0.4738, 0.9544], ["Ti", 0.9938, 0.4631, 0.596], ["Ti", 0.7735, 0.6236, 0.5496], ["O", 0.8957, 0.446, 0.5439], ["O", 0.0061, 0.3386, 0.636], ["O", 0.4397, 0.6588, 0.5548], ["O", 0.3113, 0.3362, 0.763], ["O", 0.8755, 0.9793, 0.6527], ["Ta", 0.5987, 0.264, 0.8435], ["O", 0.0339, 0.3665, 0.8016], ["O", 0.1164, 0.2349, 0.7199], ["O", 0.9178, 0.3864, 0.4593], ["Ti", 0.5698, 0.6985, 0.8961], ["Ta", 0.6926, 0.0151, 0.7934], ["O", 0.9525, 0.1341, 0.8019], ["O", 0.9813, 0.2902, 0.9606], ["O", 0.2885, 0.6332, 0.6334], ["O", 0.4789, 0.1677, 0.8068], ["Ti", 0.1549, 0.0776, 0.7161], ["O", 0.9319, 0.6867, 0.5296], ["O", 0.2789, 0.0685, 0.7538], ["Ti", 0.632, 0.8176, 0.6299], ["O", 0.2851, 0.359, 0.6684], ["O", 0.7461, 0.2391, 0.4802], ["Ta", 0.8671, 0.3268, 0.9156], ["O", 0.4643, 0.3192, 0.9618], ["O", 0.1156, 0.1238, 0.4415], ["O", 0.4037, 0.901, 0.4416], ["O", 0.9841, 0.442, 0.8876], ["O", 0.1306, 0.1132, 0.9883], ["O", 0.9902, 0.6133, 0.6229], ["O", 0.065, 0.4961, 0.7097], ["O", 0.6705, 0.9619, 0.6117], ["Ta", 0.8804, 0.2908, 0.7777], ["O", 0.7178, 0.8267, 0.8883], ["O", 0.4917, 0.767, 0.8535], ["O", 0.255, 0.7371, 0.4735], ["O", 0.2567, 0.4019, 0.8747], ["O", 0.1358, 0.4218, 0.5648], ["O", 0.201, 0.7945, 0.696], ["Ta", 0.1133, 0.6922, 0.5049], ["O", 0.484, 0.2887, 0.8837], ["O", 0.4888, 0.5469, 0.9045], ["Ti", 0.1315, 0.7643, 0.8257], ["O", 0.7994, 0.4346, 0.7862], ["O", 0.4598, 0.5084, 0.471], ["O", 0.2054, 0.7646, 0.8818], ["Ti", 0.68, 0.546, 0.8082], ["O", 0.5769, 0.4062, 0.8138], ["O", 0.7801, 0.2063, 0.6388], ["O", 0.7558, 0.9827, 0.7362], ["Ta", 0.8745, 0.9049, 0.7025], ["O", 0.7259, 0.1959, 0.7888], ["O", 0.877, 0.2807, 0.7192], ["O", 0.7914, 0.5048, 0.6909], ["O", 0.9783, 0.7264, 0.8495], ["O", 0.6399, 0.6145, 0.9837], ["O", 0.6478, 0.5006, 0.5392], ["O", 0.1505, 0.0143, 0.8965], ["O", 0.1338, 0.6323, 0.9879], ["O", 0.1926, 0.6611, 0.5549], ["O", 0.5118, 0.7708, 0.9459], ["O", 0.0583, 0.8546, 0.5038], ["O", 0.8005, 0.162, 0.9229], ["Ta", 0.0522, 0.0689, 0.8449], ["O", 0.4656, 0.7818, 0.6399], ["Ta", 0.4813, 0.5122, 0.5287], ["O", 0.8144, 0.7938, 0.455], ["O", 0.011, 0.2191, 0.8807], ["Ta", 0.8515, 0.3385, 0.6624], ["Ta", 0.8776, 0.8588, 0.5061], ["O", 0.3766, 0.3862, 0.5449], ["Ti", 0.8157, 0.7465, 0.842], ["O", 0.1076, 0.9256, 0.8164], ["Ta", 0.213, 0.3916, 0.7153], ["Ta", 0.7687, 0.0014, 0.9008], ["Ti", 0.3967, 0.414, 0.9166], ["Ta", 0.8381, 0.6297, 0.6555], ["O", 0.8378, 0.9484, 0.5541], ["O", 0.9467, 0.7309, 0.6958], ["O", 0.7799, 0.4351, 0.9532], ["O", 0.2636, 0.2823, 0.4762], ["Ti", 0.831, 0.0624, 0.5972], ["O", 0.2805, 0.5775, 0.7174], ["O", 0.5481, 0.925, 0.7891], ["O", 0.2504, 0.1609, 0.5687], ["O", 0.7833, 0.6771, 0.7922], ["O", 0.4465, 0.7803, 0.7294], ["O", 0.0513, 0.246, 0.5172], ["O", 0.0162, 0.0531, 0.5965], ["Ta", 0.2154, 0.2977, 0.5343], ["Ta", 0.1646, 0.871, 0.9245], ["O", 0.7326, 0.6837, 0.6058], ["O", 0.6657, 0.0745, 0.856], ["Ta", 0.1796, 0.0388, 0.6043], ["O", 0.1921, 0.1849, 0.831], ["O", 0.7033, 0.6101, 0.8617], ["Ti", 0.0992, 0.6578, 0.7211], ["O", 0.0242, 0.818, 0.9556], ["O", 0.9182, 0.0035, 0.4716], ["O", 0.2764, 0.922, 0.9666], ["O", 0.8209, 0.4673, 0.618], ["O", 0.6152, 0.1294, 0.9867], ["Ta", 0.8854, 0.2965, 0.513], ["O", 0.7153, 0.751, 0.526], ["Ta", 0.4597, 0.7685, 0.7926], ["O", 0.294, 0.7506, 0.8018], ["O", 0.6329, 0.6332, 0.4385], ["O", 0.8015, 0.9064, 0.8144], ["Ta", 0.1023, 0.3532, 0.8566]]}, "definitions": "The barrier for holes is the channel's valence edge less the insulator's, and that for electrons is the insulator's conduction edge less the channel's. By our own rule, the glass's valence edge passes over one filled level for every 20 anions, which in oxides usually puts it 0.2 to 0.7 eV under the highest, and with nitrogen can put it further. Its conduction edge passes over up to as many empty levels that are spread over fewer than ten atoms.", "run_times": ["r²SCAN and HSE06 on the channel's crystal in our DFT code (8 atoms): 26 s on 16 vCPUs (Intel Xeon).", "melt, quench and vibrations of the glass with PET-MAD, 6 runs (99 atoms): 1,526 to 2,087 s each on 4 vCPUs (AMD EPYC).", "r²SCAN relaxation of the glass in our DFT code, 6 runs (99 atoms): 142 to 1,364 s each on 16 vCPUs (AMD EPYC, Intel Xeon).", "levels of the glass in our DFT code, once with HSE06 and twice with dielectric-dependent PBE0, 6 runs (99 atoms): 264 to 452 s each on 16 vCPUs (AMD EPYC, Intel Xeon).", "melt and quench of the insulator on the channel with PET-MAD, 10 runs (213 atoms): 914 to 1,287 s each on 16 vCPUs (AMD EPYC, Intel Xeon).", "r²SCAN relaxation of the stack in our DFT code, 10 runs (213 atoms): 122 to 420 s each on 16 vCPUs (AMD EPYC, Intel Xeon)."]}